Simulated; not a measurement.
{"formula": "CaMgB14", "space_group": "Imma", "property": "relaxed structure and formation energy", "method": {"name": "r²SCAN", "program": "dft", "known_error": "On alloys and other crystals with few anions or none in our tests, it missed measured formation enthalpies by 0.05 eV per atom and volumes by 1.5% on average. Its competing phases and elements may have used one too. Put on one zero, their energies agreed within 0.13 meV per atom in nine of ten, but about one magnetic run in fifty ended in another state."}, "notes": ["A learned potential took the relaxation's first steps, and DFT finished it. No distortion of lower symmetry was looked for, except any that an order of spins or orbitals brings, so the crystal may be unstable against one.", "The hull is built from a list of measured and predicted phases of these elements, in the same method. Most of those were relaxed by a learned potential and then loosely by DFT, which in a few left the potential's cell as it was.", "A label such as B1 counts that element's sites, in the structure's order.", "The formation energy is relative to fcc Ca, hcp Mg and α-rhombohedral B.", "Our list of phases has no other structure of this formula, so none was compared.", "The gap in r²SCAN is typically 20 to 30% too narrow, by our tests."], "values": {"formation_energy_eV_per_atom": -0.267, "energy_above_hull_meV_per_atom": 22, "cohesive_energy_eV_per_atom": 5.92, "band_gap_eV": 1.29, "gap_is_direct": false, "least_direct_gap_eV": 1.66, "density_g_per_cm3": 2.75, "volume_Å3_per_atom": 8.13, "magnetic_order": "none", "dimensions_of_bonding": 3, "is_polar": false, "nearest_neighbours_Å": {"B–B": 1.75, "Mg–B": 2.17, "Ca–B": 2.48}, "neighbours": {"Ca": "16 B at 2.48 to 2.90 Å [4 more B at 3.23 Å]", "Mg": "12 B (4 at 2.17, 4 at 2.40 and 4 at 2.50 Å) [4 more B at 2.87 Å]", "B1": "6 B (3 at 1.79, 2 at 1.80 and 1 at 1.86 Å) and 2 Mg at 2.40 Å", "B2": "3 B (2 at 1.75 and 1 at 1.79 Å), 2 Mg at 2.17 Å and 1 Ca at 2.48 Å", "B3": "6 B at 1.80 to 1.86 Å and 1 Ca at 2.90 Å", "B4": "6 B at 1.79 to 1.87 Å and 2 Ca at 2.77 and 2.87 Å", "B5": "6 B at 1.75 to 1.84 Å, 1 Mg at 2.50 Å and 1 Ca at 2.82 Å"}, "shortest_distances_of_other_pairs_Å": {"Mg–Mg": 2.96, "Ca–Ca": 3.48, "Ca–Mg": 3.54}, "lowest_mixture_of_other_formulas": [{"formula": "CaB6", "space_group": "Pm-3m", "share_of_atoms": 0.438, "formation_energy_eV_per_atom": -0.477, "structure_is_from": "the Materials Project"}, {"formula": "MgB7", "space_group": "Imma", "share_of_atoms": 0.409, "formation_energy_eV_per_atom": -0.16, "structure_is_from": "the Materials Project"}, {"formula": "Mg2B25", "space_group": "P-4n2", "share_of_atoms": 0.153, "formation_energy_eV_per_atom": -0.1, "structure_is_by_analogy": true}], "energy_above_that_mixture_meV_per_atom": 22}, "structure": {"cell": {"a": 5.929, "b": 10.632, "c": 8.256}, "sites": [["Ca", "4e", 0, 0.25, 0.6395], ["Mg", "4c", 0.25, 0.25, 0.25], ["B", "8h", 0, 0.0829, 0.1716], ["B", "8h", 0, 0.1374, 0.3763], ["B", "8h", 0, 0.1654, 0.973], ["B", "16j", 0.158, 0.0599, 0.8392], ["B", "16j", 0.2482, 0.0772, 0.0455]], "relaxed_in": "r²SCAN", "before_relaxation": {"source": "a calculated one from the Alexandria database", "space_group": "Imma", "cell": {"a": 5.942, "b": 10.663, "c": 8.268}, "sites": [["Ca", "4e", 0, 0.25, 0.6391], ["Mg", "4c", 0.25, 0.25, 0.25], ["B", "8h", 0, 0.0827, 0.1718], ["B", "8h", 0, 0.1367, 0.3765], ["B", "8h", 0, 0.1653, 0.9731], ["B", "16j", 0.158, 0.0599, 0.839], ["B", "16j", 0.2479, 0.0771, 0.0455]]}}, "notes_on_the_results": {"notes": ["No moments survive from a start with parallel spins.", "The band gap is indirect, from a point near k = (0.13, 0.5, 0.5) to the zone-boundary point k = (0.5, 0, 0.5). The least direct gap lies at a point near k = (0.5, 0, 0.47). Here k is in the reciprocal axes of the conventional cell."]}, "run_times": {"relaxation_and_ground_state": ["The learned potential PET-MAD, first guess at the structure, which DFT may not use (32 atoms): 12 s on 4 vCPUs (AMD EPYC).", "r²SCAN single point (32 atoms, 45 k-points, spin-polarised): 20 s on 4 vCPUs (AMD EPYC).", "r²SCAN single point (32 atoms, 160 k-points): 7 s on 16 vCPUs (AMD EPYC).", "r²SCAN relaxation (32 atoms, 45 k-points, 7 steps): 9 s on 16 vCPUs (AMD EPYC).", "r²SCAN single point with band energies, 3 runs (32 atoms, 45 k-points): from 8 s (bands at 43 k-points) to 10 s (bands at 60 k-points) on 16 vCPUs (AMD EPYC), summing to 28 s.", "Together these used 14 vCPU-minutes."]}}